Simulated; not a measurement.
{"formula": "CHKN2", "space_group": "P2_12_12_1", "property": "surface energy and band edges", "of": {"face": "(0 0 1)", "termination": "H (out of CNH), with N at 0.93 Å, KC at 1.80 Å, N at 2.65 Å, K at 3.03 Å, N at 3.25 Å, CN (out of CNH) at 3.49 Å and H at 3.91 Å beneath it as cut"}, "method": {"name": "r²SCAN+rVV10 on a slab, with HSE06 for the band edges that are marked so", "program": "dft", "known_error": "In our tests on ten faces, ionisation energies were on average 0.4 eV off in HSE06 and 0.8 in r²SCAN, and up to 1.1 and 1.7 too low (MgO), and seven faces' affinities 0.3 and 0.4 eV off on average, and up to 0.9 and 1.2; the surface energy is untested."}, "notes": ["The band edges are the crystal's own, and leave out the face's states in the gap.", "The cut isn't flat, but goes round some atoms.", "The cut breaks 22.4 K–N (2.94 to 3.19 Å) and 6.4 K–C (2.98 Å) bonds per nm², besides 3.2 H···N (2.00 Å) hydrogen bonds, for the two new faces together.", "The slab is bare and stoichiometric. A learned potential (PET-OMat) chose its cut and starting positions, from which r²SCAN+rVV10 relaxed it, with its middle held. A reconstruction may have been missed.", "The remaining notes are on the crystal's structure and ground state.", "The gap in r²SCAN+rVV10 is typically 20 to 30% too narrow, by our tests."], "caution": "Some of these results are doubtful; see the notes after them.", "structure": {"cell": {"a": 7.059, "b": 8.863, "c": 8.89}, "sites": [["K", "4a", 0.0087, 0.2463, 0.1452], ["K", "4a", 0.2384, 0.106, 0.5094], ["C", "4a", 0.0185, 0.2548, 0.8097], ["C", "4a", 0.2291, 0.4413, 0.4951], ["N", "4a", 0.114, 0.4335, 0.3972], ["N", "4a", 0.1152, 0.8499, 0.703], ["N", "4a", 0.1324, 0.1574, 0.8301], ["N", "4a", 0.1371, 0.5607, 0.0908], ["H", "4a", 0.0752, 0.9533, 0.7442], ["H", "4a", 0.1729, 0.5209, 0.1955]], "relaxed_in": "r²SCAN+rVV10", "starting_structure": "a measured one from the Crystallography Open Database", "slab": {"atoms": 120, "thickness_A": 26.7, "surface_cell": {"a": 7.06, "b": 8.86, "gamma": 90.0}}}, "values": {"surface_energy_J_per_m2": 0.36, "ionisation_energy_eV": 4.89, "electron_affinity_eV": 0.49, "ionisation_energy_hse06_eV": 5.48, "electron_affinity_hse06_eV": 0.14, "gap_at_face_eV": 4.12, "empty_surface_states_below_conduction_bottom_eV": 0.28, "tensile_surface_stress_averaged_over_directions_N_per_m": 0.2, "outer_atoms_move_out_from_slab_middle_A": {"H": -1.63}}, "ground_state": {"method": "r²SCAN+rVV10", "program": "dft", "energy_above_hull_meV_per_atom": 21, "magnetic_order": "none"}, "notes_on_the_results": {"notes": ["Relaxing moves H atoms by up to 3.0 Å, so the values are of a face that has rearranged, and may no longer end as it was cut.", "The lowest of the face's empty states lies only 0.77 eV under the vacuum level, and so may reach well outside the face.", "Another cut of this face gives 0.27 J/m²."]}, "run_times": {"this_property": ["The learned potential PET-OMat, first guess at the structure, which DFT may not use (40 atoms): 23 s on 4 vCPUs (AMD EPYC).", "The learned potential PET-OMat, screening and relaxations of candidate slabs, 4 runs: from 4.3 min (at most 128 atoms, 1 face) to 24 min (at most 128 atoms, 11 faces) on 16 vCPUs (AMD EPYC), summing to 53 min.", "r²SCAN+rVV10 relaxation in a fixed cell, 10 runs (6 k-points, cell with vacuum): from 42 s (80 atoms, 8 steps) to 1.8 min (80 atoms, 17 steps) on 16 vCPUs (AMD EPYC), summing to 13 min.", "r²SCAN+rVV10 single point, 18 runs: from 6 s (40 atoms, 24 k-points) to 44 s (120 atoms, 9 k-points, cell with vacuum) on 16 vCPUs (AMD EPYC), summing to 7.2 min.", "r²SCAN+rVV10 single point with band energies, 6 runs: from 10 s (40 atoms, 3×3×3 k-mesh, bands at 1 k-point) to 2.0 min (120 atoms, 6 k-points, bands at 14 k-points, cell with vacuum) on 16 vCPUs (AMD EPYC), summing to 8.6 min.", "HSE06 single point, 6 runs: from 34 s (40 atoms, 3×3×3 k-mesh) to 76 s (80 atoms, 4 k-points, cell with vacuum) on 16 vCPUs (AMD EPYC), summing to 5.8 min.", "Together these used 23 vCPU-hours.", "These runs were for 5 cuts of its faces together."]}}